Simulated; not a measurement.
{"formula": "C15H12N2O2S", "space_group": "P2_1", "property": "Bader charges", "method": {"name": "r²SCAN+rVV10, with Bader's analysis of the density", "program": "our DFT code", "known_error": "In our tests on over 100 crystals, our DFT code's and VASP's mean charges of an element differed by 0.01 e in the median, and by about 0.3 e at most, in perchlorates, where our DFT code's match a calculation with all the electrons."}, "notes": ["Sites are numbered by element in the order of the structure's list, and are given only where an element's atoms differ by 0.05 e or more.", "A Bader charge is not an oxidation state: in a salt it's usually smaller, and in an alloy it also counts how the atoms share the space.", "Our own script averages the atoms' charges, and gives any maximum of the density on a bond between two like atoms of a non-metal or metalloid to those atoms.", "The remaining notes are on the crystal's structure and ground state.", "In a crystal of molecules, the gap in r²SCAN+rVV10 was typically 35 to 45% narrower than by G₀W₀ in our tests."], "structure": {"cell": {"a": 9.818, "b": 6.312, "c": 10.353, "beta": 98.63}, "sites": [["C", "2a", 0.0217, 0, 0.1114], ["C", "2a", 0.0439, 0.7936, 0.763], ["C", "2a", 0.0576, 0.1785, 0.1896], ["C", "2a", 0.0922, 0.796, 0.4283], ["C", "2a", 0.1138, 0.4358, 0.9181], ["C", "2a", 0.1817, 0.7312, 0.7919], ["C", "2a", 0.2156, 0.5525, 0.8694], ["C", "2a", 0.2648, 0.5367, 0.4136], ["C", "2a", 0.29, 0.8466, 0.7401], ["C", "2a", 0.3104, 0.6411, 0.3091], ["C", "2a", 0.323, 0.3427, 0.4575], ["C", "2a", 0.4132, 0.549, 0.2485], ["C", "2a", 0.4243, 0.2517, 0.3959], ["C", "2a", 0.4578, 0.6012, 0.8617], ["C", "2a", 0.4684, 0.3548, 0.2907], ["H", "2a", 0.0108, 0.8209, 0.4871], ["H", "2a", 0.0195, 0.9325, 0.7026], ["H", "2a", 0.0465, 0.7725, 0.3264], ["H", "2a", 0.1011, 0.9096, 0.0735], ["H", "2a", 0.1427, 0.2985, 0.9785], ["H", "2a", 0.1647, 0.2254, 0.2121], ["H", "2a", 0.1602, 0.9339, 0.4361], ["H", "2a", 0.2695, 0.7938, 0.2751], ["H", "2a", 0.2883, 0.2643, 0.5397], ["H", "2a", 0.3758, 0.3728, 0.9642], ["H", "2a", 0.45, 0.6305, 0.1683], ["H", "2a", 0.4688, 0.1005, 0.4294], ["O", "2a", 0.1646, 0.6107, 0.4788], ["O", "2a", 0.2714, 1.0054, 0.6735], ["N", "2a", 0.3519, 0.4967, 0.9012], ["N", "2a", 0.4244, 0.7593, 0.771], ["S", "2a", 0.3798, 0.0393, 0.0737]], "relaxed_in": "r²SCAN+rVV10", "starting_structure": "a measured one from the Crystallography Open Database"}, "values": {"mean_charges_e": {"C": 0.25, "H": 0.11, "O": -1.19, "N": -1.31, "S": -0.03}, "charges_of_unlike_sites_e": {"C1": -0.04, "C2": -0.02, "C3": -0.02, "C4": 0.45, "C5": 0.0, "C6": 0.01, "C7": 0.41, "C8": 0.51, "C9": 1.43, "C10": -0.03, "C11": -0.03, "C12": 0.0, "C13": -0.02, "C14": 0.75, "C15": 0.32, "H1": 0.07, "H2": 0.09, "H3": 0.03, "H4": 0.07, "H5": 0.08, "H6": 0.09, "H7": 0.05, "H8": 0.07, "H9": 0.13, "H10": 0.48, "H11": 0.08, "H12": 0.08, "N1": -1.35, "N2": -1.27}, "mean_basin_volumes_Å3": {"C": 10.1, "H": 6.0, "O": 16.6, "N": 12.5, "S": 29.4}}, "ground_state": {"method": "r²SCAN+rVV10", "program": "our DFT code", "energy_above_hull_meV_per_atom": 210, "magnetic_order": "none"}, "run_times": {"this_property": ["Our DFT code, r²SCAN+rVV10 single point with Bader charges (64 atoms, 72 k-points): 37 s on 16 vCPUs (AMD EPYC)."]}}